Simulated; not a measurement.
{"formula": "Sr2NiFeO6", "space_group": "Fm-3m", "property": "optical response and colour of a metal", "method": {"name": "r²SCAN+U (U = 2.4 eV on Ni and 2.5 eV on Fe)", "program": "dft", "known_error": "In our tests on 21 metals, its reflectance near 633 nm missed the measured one by 4 percentage points in the median, but by 19 to 28 in copper, TiN and AuAl₂, and in an earlier test by 38 in VN."}, "notes": ["The spectrum is that of independent particles, without local fields or spin–orbit coupling. The free electrons' damping isn't calculated, but taken as 0.1 eV. The transitions between bands are smeared by 0.1 eV, and their lifetimes, which would smooth peaks and dips, are left out.", "A reflectance is a flat surface's at normal incidence, and the colour is that of its mirror reflection in daylight. They and ε are means over polarisations. The film is free-standing and has that mean ε, and the sunlight is AM1.5G. The sphere is far smaller than the wavelength, and a value for a range is a mean over photon energy. The dip is the lowest clear local minimum from 390 to 750 nm, and its place is only rough.", "These are the figures of the magnetic order that is given, and can change much with that order. The plasma energy and colour can be far off if the moments are false.", "The lowest plasmon is taken as the first energy at which ε₁ rises through zero with an ε₂ under 2, or under 5 if that zero is sharp. The strongest peak of energy loss can lie far higher.", "The remaining notes are on the crystal's structure and ground state.", "r²SCAN+U can choose the wrong magnetic order, or give one to a crystal that really has none."], "caution": "The crystal's structure or ground state is in some doubt; see the notes after the results.", "values": {"unscreened_plasma_energy_of_free_electrons_eV": 3.6, "lowest_plasmon_eV": 4.19, "interband_onset_eV": null, "width_of_clear_window_above_plasmon_eV": 0.0, "reflectance_percent": {"450 nm": 29, "550 nm": 24, "633 nm": 21, "650 nm": 21}, "permittivity_at_633_nm": {"ε1": 1.9, "ε2": 4.0}, "dip_in_reflectance": {"wavelength_nm": 630, "reflectance_percent": 21}, "interband_ε2": {"0.5 eV": 12, "0.75 eV": 7.9, "1 eV": 7.6, "1.25 eV": 8.5, "1.5 eV": 6.1, "2 eV": 4.0, "3 eV": 8.9, "5 eV": 1.0}, "colour_CIELAB": {"L*": 56, "a*": -3, "b*": -7, "C*": 8}, "sunlight_absorbed_by_an_opaque_piece_percent": 59, "daylight_through_a_10_nm_film_percent": 60, "absorption_of_a_small_sphere_in_water_um2_per_um3": {"400 to 700 nm": 20, "700 to 1350 nm": 19}, "mean_interband_ε2_from_800_to_2500_nm": 8.2}, "structure": {"cell": {"a": 7.653}, "sites": [["Sr", "8c", 0.25, 0.25, 0.25], ["Ni", "4a", 0, 0, 0], ["Fe", "4b", 0.5, 0.5, 0.5], ["O", "24e", 0.2528, 0, 0]], "relaxed_in": "r²SCAN+U (U = 2.4 eV on Ni and 2.5 eV on Fe)", "starting_structure": "a calculated one from the Alexandria database"}, "ground_state": {"method": "r²SCAN+U", "program": "dft", "energy_above_hull_meV_per_atom": 61, "magnetic_order": "ferromagnetic"}, "notes_on_the_results": {"notes": ["The mean ε₁ first rises through zero at 1.77 eV, but with an ε₂ of 4.1 that is too damped to count as a plasmon. With such a loss a zero counts only if its width is under a fifth of its energy, and this one's width is 0.73 eV. The lowest zero that is sharp, or has little loss, is the plasmon at 4.19 eV.", "Up to 8 eV, the mean ε₂ of the transitions between bands has local peaks of 10 at 3.1 eV and 3.7 at 6.1 eV. It is already over 1 at 0.3 eV, the lowest energy that is looked at, so no onset is given. It is over 1 at the plasmon, so no clear window, in which it would stay under 1, opens there.", "Between 0.5 and 5 eV, a small sphere of it in water absorbs with its most prominent peak at 3.64 eV, where its cross-section for each volume is 117 μm² per μm³ and ε is −2.2 + 2.7i. The sphere's plasmon needs ε₁ near −3.5 and a small ε₂.", "The remaining notes are on the crystal's structure and ground state.", "The crystal comes out as a metal with its U, which suits insulators: a U favours moments, and an order of charges or orbitals that would open a gap can be missed."]}, "run_times": {"this_property": ["r²SCAN+U single point with independent-particle optics (10 atoms, 9×9×9 k-mesh, 106 bands, k·p interpolation between the k-points, spin-polarised): 85 s on 4 vCPUs (AMD EPYC)."]}}